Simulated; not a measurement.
{"formula": "Sr2Mn2O5", "space_group": "Pbam", "property": "lattice thermal conductivity", "of": {"temperature_K": 600}, "method": {"name": "the phonons' Boltzmann equation with three-phonon, four-phonon and isotope scattering but none by spins, and wave-like tunnelling between branches, on forces from r²SCAN+U", "program": "The DFT code, phono3py 4.13 and FourPhonon 1.3, with our own scripts for the force constants", "known_error": "In our test of r²SCAN near 300 K on 7 crystals with such strongly damped phonons, it was typically a factor of 1.4 from the measured value, and mostly too low. None of those was a metal or a magnet, or held hydrogen."}, "notes": ["The conductivity is a mean over directions, for the perfect lattice as it is at 0 K, whether or not that survives to this temperature.", "The force constants were fitted to the forces in 40 randomly displaced supercells, with Born charges found by perturbation theory with PBEsol+U, on the crystal as relaxed in that, with a U of 3.9 eV on Mn.", "The forces are those of the antiferromagnetic state that was calculated, at 0 K. Heat that the spins carry is left out, and so is their scattering of phonons. That scattering would lower the lattice's part, above all where the spins are disordered. In our test at 300 K, MnF₂, MnO and MnTe, and NiO and Fe₂O₃ with a U, came out at 0.7 to 1.4 times their measured conductivities, but Cr₂O₃ at 3.4 times.", "The strongest bonds set the cubic forces' share, which says little of a loosely held atom.", "The carriers' medians are weighted by the heat that each mode carries, and that of the free path needn't be the product of the other two. These medians follow whichever modes still carry the heat, so more scattering can raise them.", "Branches are counted from the lowest at each wavevector.", "The phonons' mesh has 385 wavevectors, and a listed mode's share of the heat is that of all its equivalent wavevectors together. The modes nearest Γ also stand for the longer waves that the mesh misses, so their shares, and those of the lowest frequencies, depend on the mesh.", "Tunnelling between branches is in the conductivity, and is left out of the shares of the heat and of the medians.", "The grains' walls are taken to scatter every phonon. The values by axis within one grain have the bulk crystal's tunnelling.", "The heat capacity and the diffusivity too are the vibrations' alone.", "Wavevectors q are in the reciprocal axes of the conventional cell.", "The remaining notes are on the crystal's structure and ground state.", "In our tests on oxides, the gap in r²SCAN with a U missed measured ones by 0.5 eV on average, and was about as often too wide as too narrow.", "r²SCAN+U can choose the wrong magnetic order, or give one to a crystal that really has none."], "caution": "Some of these results are doubtful; see the notes after them.", "values": {"conductivity_W_per_m_K": 2.7, "conductivity_by_axis_W_per_m_K": {"a": 2.4, "b": 2.3, "c": 3.4}, "isotopically_pure_conductivity_W_per_m_K": 2.7, "conductivity_in_100_nm_grains_W_per_m_K": 2.4, "conductivity_by_axis_within_one_100_nm_grain_W_per_m_K": {"a": 2.2, "b": 1.9, "c": 3.1}, "frequency_below_which_heat_is_carried_in_100_nm_grains_cm-1": {"50%": 93, "90%": 310}, "percent_of_heat_by_the_lowest_three_branches_in_100_nm_grains": 51, "lattice_thermal_diffusivity_mm2_per_s": 0.87, "isochoric_heat_capacity_MJ_per_m3_K": 3.1, "heat_carriers": {"median_free_path_nm": 8.6, "median_speed_km_per_s": 3.3, "median_lifetime_ps": 2.4, "percent_of_heat_capacity_that_carries_half_the_heat": 0.99}, "frequency_below_which_heat_is_carried_cm-1": {"50%": 80, "90%": 286}, "percent_of_heat_by_frequency_cm-1": {"0 to 50": 24, "50 to 100": 37, "100 to 150": 11, "150 to 200": 6, "200 to 250": 7, "250 to 300": 7, "300 to 350": 2, "350 to 400": 1, "400 to 450": 2, "over 450": 4}, "percent_of_heat_by_branch": {"1": 20, "2": 20, "3": 17, "4": 4, "5": 5, "6": 2, "7 to 54": 33}, "modes_that_carry_the_most_heat": [{"branch": 3, "at": "q = (0, 1/5, 1/11)", "equivalent_wavevectors": 4, "frequency_cm-1": 68, "speed_km_per_s": 6.2, "lifetime_ps": 5.6, "percent_of_heat": 3.0}, {"branch": 3, "at": "q = (0, 0, 1/11)", "equivalent_wavevectors": 2, "frequency_cm-1": 57, "speed_km_per_s": 6.7, "lifetime_ps": 7.2, "percent_of_heat": 2.9}, {"branch": 3, "at": "q = (0, 1/5, 0)", "equivalent_wavevectors": 2, "frequency_cm-1": 37, "speed_km_per_s": 5.7, "lifetime_ps": 12, "percent_of_heat": 2.4}, {"branch": 1, "at": "q = (0, 1/5, 0)", "equivalent_wavevectors": 2, "frequency_cm-1": 24, "speed_km_per_s": 3.9, "lifetime_ps": 25, "percent_of_heat": 2.3}, {"branch": 1, "at": "q = (1/7, 0, 0)", "equivalent_wavevectors": 2, "frequency_cm-1": 34, "speed_km_per_s": 3.9, "lifetime_ps": 15, "percent_of_heat": 2.1}, {"branch": 2, "at": "q = (0, 1/5, 0)", "equivalent_wavevectors": 2, "frequency_cm-1": 24, "speed_km_per_s": 3.8, "lifetime_ps": 23, "percent_of_heat": 2.0}, {"branch": 1, "at": "q = (0, 0, 1/11)", "equivalent_wavevectors": 2, "frequency_cm-1": 31, "speed_km_per_s": 3.8, "lifetime_ps": 16, "percent_of_heat": 2.0}, {"branch": 3, "at": "q = (1/7, 1/5, 0)", "equivalent_wavevectors": 4, "frequency_cm-1": 65, "speed_km_per_s": 5.6, "lifetime_ps": 4.2, "percent_of_heat": 1.9}], "heat_capacity_weighted_anharmonic_linewidth_percent_of_frequency": 4.9, "cubic_forces_at_classical_thermal_displacements_percent_of_harmonic": 22, "four_phonon_percent_of_heat_carrying_phonons_scattering": 13, "tunnelling_percent_of_conductivity": 22}, "structure": {"cell": {"a": 5.519, "b": 10.772, "c": 3.815}, "sites": [["Sr", "4g", 0.2106, 0.1358, 0], ["Mn", "4h", 0.237, 0.3792, 0.5], ["O", "2b", 0, 0, 0.5], ["O", "4g", 0.2112, 0.3961, 0], ["O", "4h", 0.0318, 0.7275, 0.5]], "relaxed_in": "r²SCAN+U (U = 1.7 eV on Mn)", "starting_structure": "a measured one from the Crystallography Open Database"}, "ground_state": {"method": "r²SCAN+U", "program": "dft", "energy_above_hull_meV_per_atom": 0, "magnetic_order": "antiferromagnetic"}, "notes_on_the_results": {"notes": ["The conductivity would be 13% higher without four-phonon scattering, and unchanged in the relaxation-time approximation.", "Our own correction for the longest sound waves, which phono3py's mesh samples poorly, gives 11% of the conductivity.", "Tunnelling isn't calculated again for the mean values without four-phonon scattering, with one isotope of each element and in grains, but is held at 0.60 W/(m K).", "By the fitted force constants, the lowest optical mode at Γ is 86 cm⁻¹, moving the atoms mostly along a, with 77% of its kinetic energy on Sr and 16% on Mn; and the lowest mode of the waves that double the cell, at q = (0, 1/2, 0), is 56 cm⁻¹, moving the atoms mostly along a, with 58% of its kinetic energy on Sr, 26% on Mn and 16% on O.", "At 600 K its phonons are strongly damped. Heat then also shifts their frequencies, which is left out, and can change the value by a third or more.", "A separate calculation of its harmonic spectrum, by frozen waves, found no imaginary mode at its own wavevectors."]}, "run_times": {"this_property": ["Drawing of randomly displaced supercells: 2 s on 4 vCPUs (Intel Xeon).", "r²SCAN+U single point, 44 runs (spin-polarised): from 55 s (144 atoms, 4 k-points) to 6.2 min (180 atoms, 9 k-points) on 16 vCPUs, summing to 1.8 h.", "PBEsol+U single point, 2 runs (36 atoms, 24 k-points, spin-polarised): 14 to 18 s each on 4 vCPUs (AMD EPYC).", "PBEsol+U single point (36 atoms, 96 k-points, spin-polarised): 13 s on 16 vCPUs (AMD EPYC).", "PBEsol+U search for the lowest filling of the orbitals (36 atoms, 8 k-points, spin-polarised, light settings): 10 s on 4 vCPUs (AMD EPYC).", "PBEsol+U relaxation (36 atoms, 24 k-points, spin-polarised, 6 steps): 16 s on 16 vCPUs (AMD EPYC).", "PBEsol+U single point with band energies, 2 runs (36 atoms, 96 k-points, spin-polarised): 29 s (bands at 15 k-points) and 31 s (bands at 59 k-points) on 16 vCPUs (AMD EPYC).", "PBEsol+U DFPT permittivity and Born charges with their ground state (36 atoms, 36 k-points, 144-point k-mesh for the field's response in a reduced basis, spin-polarised): 10 min on 16 vCPUs (AMD EPYC).", "phono3py and FourPhonon, phonon Boltzmann transport with three-phonon scattering and randomly sampled four-phonon processes, after a fit of force constants to given forces (18 atoms, 385 three-phonon q-points): 3.5 min on 16 vCPUs (Intel Xeon).", "Together these used 33 vCPU-hours."]}}